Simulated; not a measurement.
{"formula": "K2TlScF6", "space_group": "R-3", "property": "relaxed structure and formation energy", "method": {"name": "r²SCAN", "program": "our DFT code", "known_error": "On oxides and halides in our tests, it missed measured formation enthalpies by 0.07 eV per atom and volumes by 1% on average. Its competing phases and elements may have used any of our builds. Put on one zero, their energies agreed within 0.13 meV per atom in nine of ten, but about one magnetic run in fifty ended in another state."}, "notes": ["A learned potential took the relaxation's first steps, and DFT finished it. No distortion of lower symmetry was looked for, except any that an order of spins or orbitals brings, so the crystal may be unstable against one.", "The values with spin–orbit coupling rest on a further run, with no atom moved. All the others leave it out. In our tests on six compounds, our DFT code and VASP differed by 0.01 eV per atom on average in the coupling's effect on the formation energy.", "The hull is built from a list of measured and predicted phases of these elements, in the same method. Most of those were relaxed by a learned potential and then loosely by DFT, which in a few left the potential's cell as it was.", "In our tests the cohesive energies of 22 transition metals missed by 0.4 eV per atom on average, and a compound carries its elements' errors in proportion.", "Without spin–orbit coupling, which lowers free atoms of Tl, Pb, Bi and Po, the cohesive energy is too high.", "The formation energy is relative to bcc K, hcp Tl, hcp Sc (ferromagnetic in r²SCAN, unlike the real metal; the moments lower that metal by about 40 meV per Sc atom) and F₂ molecules.", "The gap of a halide in r²SCAN is typically 25 to 35% too narrow, by our tests.", "With spin–orbit coupling a gap in r²SCAN is usually too narrow, so it needn't be nearer the real one than the gap without."], "structure": {"cell": {"a": 6.513, "c": 15.04}, "sites": [["K", "6c", 0, 0, 0.2678], ["Tl", "3a", 0, 0, 0], ["Sc", "3b", 0, 0, 0.5], ["F", "18f", 0.0254, 0.263, 0.579]], "relaxed_in": "r²SCAN", "before_relaxation": {"source": "a calculated one from the Alexandria database", "space_group": "R-3", "cell": {"a": 6.585, "c": 15.436}, "sites": [["K", "6c", 0, 0, 0.2683], ["Tl", "3a", 0, 0, 0], ["Sc", "3b", 0, 0, 0.5], ["F", "18f", 0.0264, 0.2636, 0.5778]]}}, "values": {"formation_energy_eV_per_atom": -3.313, "energy_above_hull_meV_per_atom": 23, "cohesive_energy_eV_per_atom": 4.62, "band_gap_eV": 5.29, "gap_is_direct": true, "least_direct_gap_eV": 5.29, "density_g_per_cm3": 3.98, "volume_Å3_per_atom": 18.42, "magnetic_order": "none", "formation_energy_with_spin_orbit_eV_per_atom": -3.294, "band_gap_with_spin_orbit_eV": 5.01, "least_direct_gap_with_spin_orbit_eV": 5.01, "dimensions_of_bonding": 3, "is_polar": false, "nearest_neighbours_Å": {"Sc–F": 2.02, "K–F": 2.62, "Tl–F": 2.72}, "neighbours": {"K": "6 F (3 at 2.62 and 3 at 2.82 Å)", "Tl": "6 F at 2.72 Å [TlF₆ octahedron, angles 81 to 99°]", "Sc": "6 F at 2.02 Å [ScF₆ octahedron]", "F": "1 Sc at 2.02 Å, 2 K at 2.62 and 2.82 Å and 1 Tl at 2.72 Å"}, "shortest_distances_of_other_pairs_Å": {"K–Sc": 3.49, "K–Tl": 3.89}, "lowest_mixture_of_other_formulas": [{"formula": "K3ScF6", "space_group": "P2_1/c", "share_of_atoms": 0.5, "formation_energy_eV_per_atom": -3.566, "structure_is_by_analogy": true}, {"formula": "KTl2ScF6", "space_group": "P2_1/c", "share_of_atoms": 0.5, "formation_energy_eV_per_atom": -3.105, "structure_is_from": "Alexandria"}], "energy_above_that_mixture_meV_per_atom": 23}, "notes_on_the_results": {"notes": ["Through its 6 F, Tl shares corners with 6 Sc. Through its 6 F, Sc shares corners with 6 Tl. That count leaves out K.", "Another structure of this formula, one from the Materials Project in space group Fm-3m, lies 67 meV per atom above the crystal.", "No moments survive from a start with parallel spins.", "The band gap is direct, at the zone-boundary point k = (0, 0, 1.5). The valence bands are as high at the zone-boundary point k = (0.5, 0, 0.5), to within 0.01 eV. Here k is in the reciprocal axes of the conventional cell."]}, "run_times": {"relaxation_and_ground_state": ["The learned potential PET-MAD, first guess at the structure, which DFT may not use (10 atoms): 14 s on 4 vCPUs (AMD EPYC).", "Our DFT code, r²SCAN single point, 3 runs (10 atoms): from 4 s (50 k-points) to 8 s (4×4×4 k-mesh, spin-polarised) on 4 vCPUs, summing to 17 s.", "Our DFT code, r²SCAN relaxation (10 atoms, 4×4×4 k-mesh, 4 steps): 6 s on 4 vCPUs (Intel Xeon).", "Our DFT code, r²SCAN single point with band energies, 2 runs (10 atoms, 4×4×4 k-mesh): 5 s (bands at 34 k-points) and 9 s (bands at 80 k-points) on 4 vCPUs (AMD EPYC).", "Our DFT code, r²SCAN+SOC single point with band energies, 2 runs (10 atoms, 50 k-points): 5 s (bands at 9 k-points) and 12 s (with a search for the band edges over many further k-points) on 16 vCPUs (Intel Xeon).", "Together these used 7.9 vCPU-minutes."]}}